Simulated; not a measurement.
{"formula": "CoNiCu2", "space_group": "R3m", "property": "optical response and colour of a metal", "method": {"name": "r²SCAN", "program": "dft", "known_error": "In our tests on 21 metals, its reflectance near 633 nm missed the measured one by 4 percentage points in the median, but by 19 to 28 in copper, TiN and AuAl₂, and in an earlier test by 38 in VN."}, "notes": ["The spectrum is that of independent particles, without local fields or spin–orbit coupling. The free electrons' damping isn't calculated, but taken as 0.1 eV. The transitions between bands are smeared by 0.1 eV, and their lifetimes, which would smooth peaks and dips, are left out.", "A reflectance is a flat surface's at normal incidence, and the colour is that of its mirror reflection in daylight. They and ε are means over polarisations. The film is free-standing and has that mean ε, and the sunlight is AM1.5G. The sphere is far smaller than the wavelength, and a value for a range is a mean over photon energy.", "r²SCAN puts the filled d bands of Cu too high, so any transitions from them begin too low, in a true metal by some tenths of an eV. These are the figures of the magnetic order that is given, and can change much with that order. The plasma energy and colour can be far off if the moments are false.", "The lowest plasmon is taken as the first energy at which ε₁ rises through zero with an ε₂ under 2, or under 5 if that zero is sharp. The strongest peak of energy loss can lie far higher. Over 8 eV ε₁ often grazes zero, so the plasmon can be many eV wide, and another zero could have counted. Its energy hasn't been tested against measurement.", "The remaining notes are on the crystal's structure and ground state.", "r²SCAN puts the magnetic metals Cr, Fe and Co too low in energy beside many of their compounds, so one that has been made can seem unstable, most of all where that element is among its competing phases.", "r²SCAN can give a metal moments that are too large, or that the real one lacks, and can choose the wrong order."], "caution": "The crystal's structure or ground state is in some doubt; see the notes after the results.", "values": {"unscreened_plasma_energy_of_free_electrons_eV": 6.89, "least_unscreened_plasma_energy_over_polarisations_eV": 6.14, "polarisation_of_plasmon_and_onset": "across c", "lowest_plasmon_eV": 11.22, "interband_onset_eV": null, "reflectance_percent": {"450 nm": 61, "550 nm": 65, "633 nm": 70, "650 nm": 70}, "permittivity_at_633_nm": {"ε1": -14, "ε2": 18}, "interband_ε2": {"0.5 eV": 53, "0.75 eV": 38, "1 eV": 38, "1.25 eV": 27, "1.5 eV": 25, "2 eV": 17, "3 eV": 11, "5 eV": 4.6}, "plasmonic_quality_−ε1/ε2_at_633_nm": 0.75, "colour_CIELAB": {"L*": 85, "a*": 1, "b*": 4, "C*": 5}, "sunlight_absorbed_by_an_opaque_piece_percent": 29, "daylight_through_a_10_nm_film_percent": 25, "width_of_hyperbolic_range_eV": 0.0, "absorption_of_a_small_sphere_in_water_um2_per_um3": {"400 to 700 nm": 17, "700 to 1350 nm": 3.7}, "mean_interband_ε2_from_800_to_2500_nm": 35}, "structure": {"cell": {"a": 2.486, "c": 24.808}, "sites": [["Co", "3a", 0, 0, 0], ["Ni", "3a", 0, 0, 0.2528], ["Cu", "3a", 0, 0, 0.5027], ["Cu", "3a", 0, 0, 0.7517]], "relaxed_in": "r²SCAN", "starting_structure": "a calculated one from the Alexandria database"}, "ground_state": {"method": "r²SCAN", "program": "dft", "energy_above_hull_meV_per_atom": 64, "magnetic_order": "ferromagnetic", "kind_of_order_is_decided_in_this_method": false}, "notes_on_the_results": {"notes": ["The free electrons' plasma energy is 6.89 eV (7.2 across c and 6.1 along c). The plasmon is given for light polarised across c, where the crystal conducts best. With the transitions between bands, the lowest plasmon lies at 11.22 eV, where that polarisation's ε₁ rises through zero and ε₂, with the free electrons' part, is 1.8.", "Up to 8 eV, the mean ε₂ of the transitions between bands has a local peak of 5.7 at 5.5 eV. For light polarised across c, the ε₂ of the transitions between bands is already over 1 at 0.3 eV, the lowest energy that is looked at, so no onset is given. A clear window, in which it stays under 1 just above the plasmon, is looked for only where the plasmon lies under 5 eV.", "At 633 nm, depending on the polarisation, it reflects 69% across c and 72% along c, a contrast of 3 points.", "Between 0.5 and 5 eV, a small sphere of it in water absorbs with its most prominent peak at 4.72 eV, where its cross-section for each volume is 96 μm² per μm³ and ε is −2.3 + 4.9i for the polarisation that absorbs most. The sphere's plasmon needs ε₁ near −3.5 and a small ε₂.", "From 5.11 eV to 5.21 eV, ε₁ is negative for one polarisation and positive for another. But to count as hyperbolic it has to be larger in size than ε₂ in both, and no such range is 0.05 eV wide. Within that stretch it comes nearest at 5.16 eV, where ε is −0.54 + 5.3i across c and 0.09 + 5.3i along c.", "The remaining notes are on the crystal's structure and ground state.", "The magnetic order is undecided, since the lowest states are too close to rank with confidence."]}, "run_times": {"this_property": ["r²SCAN single point with independent-particle optics (4 atoms, 5,400 k-points, 66 bands, k·p interpolation between the k-points, spin-polarised): 96 s on 16 vCPUs (AMD EPYC)."]}}